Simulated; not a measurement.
{"material": "amorphous Ta₅₂Ti₂₁Ge₂₀Nb₇ oxide", "nominal_atomic_percent": {"Ge": 6.07, "Nb": 2.12, "O": 69.65, "Ta": 15.78, "Ti": 6.37}, "how_its_cells_were_made": "The learned potential PET-MAD-S 1.6 cooled 6 melts of about 100 atoms (starting temperature 3800 to 4400 K) at 85 to 96 K/ps, with its pressure corrected to DFT's, to 45% of their starting temperature, and then to 300 K in a few ps. VASP, in r²SCAN+rVV10 without spin, then relaxed each glass's atoms and volume at 0 K. Springs kept the hot anions from pairing. So fast a quench leaves more disorder than a real glass has, and the composition may really crystallise or unmix.", "cell": "Number 4 of 6. One cell's values scatter about the glass's.", "atoms_in_the_cell": {"Ge": 6, "Nb": 3, "O": 69, "Ta": 15, "Ti": 6}, "structure": {"method": "A learned potential's quench, last relaxed in r²SCAN+rVV10 by our DFT code.", "cubic_cell_side_angstrom": 11.309, "positions_angstrom": {"Ge": [[4.74, 9.69, 2.78], [8.21, 7.61, 4.75], [10.69, 2.03, 8.85], [4.58, 4.23, 2.55], [10.08, 7.2, 9.1], [6.52, 10.12, 8.42]], "Nb": [[7.6, 11.3, 4.02], [3.99, 1.4, 3.83], [9.32, 6.89, 1.48]], "O": [[6.29, 0.67, 8.53], [1.26, 5.6, 9.98], [7.71, 5.99, 0.68], [9.76, 0.9, 9.85], [9.24, 10.66, 3.33], [5.95, 7.22, 9.48], [11.16, 4.51, 5.49], [10.54, 10.56, 0.88], [3.77, 6.8, 11.04], [1.01, 3.75, 0.36], [2.18, 4.02, 7.9], [7.95, 10.49, 9.4], [10.17, 8.89, 9.52], [6.44, 2.5, 6.46], [0.52, 6.4, 3.71], [5.57, 10.46, 6.78], [8.95, 3.19, 5.4], [0.19, 1.56, 1.4], [10.28, 5.35, 1.55], [7.23, 8.78, 7.49], [3.67, 4.0, 10.33], [6.83, 2.16, 11.22], [3.51, 0.55, 8.48], [10.17, 1.9, 7.16], [3.53, 1.43, 5.93], [4.38, 3.32, 4.01], [5.62, 0.68, 4.8], [8.11, 0.55, 5.76], [4.99, 1.55, 2.2], [0.77, 10.34, 3.2], [8.57, 6.56, 8.45], [2.26, 1.85, 3.04], [6.32, 10.51, 2.58], [2.6, 8.24, 2.89], [7.58, 1.36, 2.81], [7.46, 9.24, 4.8], [2.39, 7.82, 8.54], [3.6, 10.92, 3.21], [5.06, 9.65, 9.29], [10.76, 1.59, 3.99], [2.66, 0.98, 0.03], [3.02, 9.4, 10.48], [2.02, 6.21, 1.34], [0.51, 8.4, 5.17], [4.85, 7.79, 7.24], [3.8, 5.93, 8.61], [6.31, 4.45, 10.04], [6.16, 3.96, 1.83], [8.62, 8.52, 0.44], [9.03, 3.64, 0.11], [4.41, 2.73, 7.89], [8.12, 2.51, 8.61], [8.02, 0.05, 0.34], [6.82, 7.01, 5.73], [10.68, 3.67, 9.42], [9.55, 7.06, 5.65], [1.07, 1.56, 8.82], [11.24, 6.64, 7.89], [6.06, 5.11, 7.56], [4.68, 8.68, 1.4], [3.24, 3.77, 1.47], [4.5, 5.97, 2.65], [5.25, 0.06, 11.28], [10.72, 8.09, 2.07], [4.78, 8.8, 4.32], [1.85, 6.21, 6.27], [1.19, 2.19, 6.15], [10.12, 6.35, 10.64], [8.32, 7.04, 3.12]], "Ta": [[1.84, 6.02, 8.14], [5.73, 8.71, 5.89], [7.77, 1.19, 9.85], [7.25, 4.25, 0.33], [6.81, 6.78, 7.91], [9.31, 9.98, 10.94], [1.91, 2.23, 1.23], [5.25, 1.15, 6.76], [3.73, 11.1, 10.24], [4.03, 7.9, 9.49], [2.36, 2.19, 7.57], [4.8, 4.31, 8.87], [0.81, 8.34, 3.34], [10.81, 0.2, 2.64], [0.1, 6.41, 5.5]], "Ti": [[10.83, 2.72, 5.44], [6.42, 0.8, 1.31], [2.42, 5.09, 11.3], [3.56, 7.17, 1.68], [10.63, 4.55, 11.05], [8.27, 2.2, 6.63]]}}, "density": {"method": "The volume that VASP's r²SCAN+rVV10 gave after the learned potential's quench.", "known_error": "It was 4% from the measured density (root mean square) in 45 oxide glasses and dense films.", "g_per_cm3": 5.53}, "thermal_conductivity": {"method": "Calculated by the harmonic theory of Allen and Feldman, in r²SCAN+rVV10 without spin, by our plane-wave PAW DFT code. That relaxed the cell's atoms again at its volume, to 0.003 eV/Å, and found its force constants by perturbation theory, at 500 eV and Γ. They were interpolated to 4×4×4 wavevectors, with the long-ranged forces of the Born charges. A mode's diffusivity sums its couplings to the others by the heat flux, and we gave that sum's delta function a Gaussian's standard deviation of 1.2 meV, which is four spacings of the lower half of the modes. The modes have Bose–Einstein statistics, and the structure is frozen at every temperature. Anharmonicity, the long free paths of sound waves, any electrons' heat and a film's interfaces are left out.", "known_error": "It usually reads low, and it failed its check on films. For about 55 bulk oxide glasses at room temperature, it gave a median 0.8 of the measured value, and 0.65 to 1.1 for eight in ten. About a quarter of those were measured as diffusivities, which we multiplied by our own heat capacities. For 19 oxide and nitride films the median was 0.8 too, but that range was 0.5 to 1.6, and it predicted the changes between one laboratory's films no better than assuming none. In–Zn and In–Ga–Zn oxides read 0.45 to 0.75, and no oxide of Hf or Zr could be checked. Other temperatures are nearly unchecked, and the cold values can be much lower still, as Si₃N₄'s was at 100 K.", "at_300_k_w_per_m_k": 0.633, "along_x_y_and_z_at_300_k_w_per_m_k": [0.625, 0.654, 0.618], "by_temperature_w_per_m_k": {"100 K": 0.325, "150 K": 0.439, "200 K": 0.523, "250 K": 0.586, "300 K": 0.633, "400 K": 0.695, "500 K": 0.731, "600 K": 0.754}}, "dielectric_response": {"method": "Perturbation theory in r²SCAN+rVV10 by our DFT code, on a shifted 2×2×2 mesh, with the ions' part from the harmonic modes at Γ. One soft mode can dominate that part in a cell.", "known_error": "These weren't themselves checked against measurements. In 356 oxide cells both constants were a median 2% above those of a method in VASP, whose static constant erred by about 25% against measured oxides. That one was 1.6 to 1.8 times too high for five of nine films with much La or Zr, and only 0.4 to 0.6 of the four highest measured constants, those of Nb₂O₅, SrTa₂O₆, LaLuO₃ and a bismuth borate.", "electronic_dielectric_constant": 3.92, "static_dielectric_constant": 16.7, "mean_born_charges_e": {"Ge": 3.88, "Nb": 6.2, "O": -2.32, "Ta": 5.83, "Ti": 5.07}}, "run_times": ["r²SCAN+rVV10 relaxation, perturbation theory with a field and Allen–Feldman sums in our DFT code (99 atoms): 458 s on 16 vCPUs (AMD EPYC)."]}